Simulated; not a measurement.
{"formula": "Cs6Au2HCl3", "space_group": "C2/m", "property": "relaxed structure and formation energy", "method": {"name": "r²SCAN+rVV10", "program": "our DFT code"}, "notes": ["A learned potential took the relaxation's first steps, and DFT finished it. No distortion of lower symmetry was looked for, except any that an order of spins or orbitals brings, so the crystal may be unstable against one.", "The values with spin–orbit coupling rest on a further run, with no atom moved. All the others leave it out. In our tests on six compounds, our DFT code and VASP differed by 0.01 eV per atom on average in the coupling's effect on the formation energy.", "The hull is built from a list of measured and predicted phases of these elements, in the same method. Most of those were relaxed by a learned potential and then loosely by DFT, which in a few left the potential's cell as it was.", "In our tests the cohesive energies of 22 transition metals missed by 0.4 eV per atom on average, and a compound carries its elements' errors in proportion.", "A label such as Cs1 counts that element's sites, in the structure's order.", "The formation energy is relative to bcc Cs, fcc Au, H₂ molecules and Cl₂ molecules.", "Our list of phases has no other structure of this formula, so none was compared.", "In our tests on compounds of Rh, Ir, Pd, Pt or Au with oxygen or a halogen, the gap in r²SCAN+rVV10 was typically 30 to 50% narrower than HSE06's, which may itself be too wide."], "structure": {"cell": {"a": 8.466, "b": 14.643, "c": 8.505, "beta": 109.44}, "sites": [["Cs", "4i", 0.2281, 0, 0.748], ["Cs", "8j", 0.24, 0.1573, 0.2497], ["Au", "4g", 0, 0.3351, 0], ["H", "2a", 0, 0, 0], ["Cl", "2d", 0, 0.5, 0.5], ["Cl", "4h", 0, 0.1736, 0.5]], "relaxed_in": "r²SCAN+rVV10", "before_relaxation": {"source": "a calculated one from the Alexandria database", "space_group": "C2/m", "cell": {"a": 8.715, "b": 15.089, "c": 8.723, "beta": 109.44}, "sites": [["Cs", "4i", 0.2287, 0, 0.7519], ["Cs", "8j", 0.2435, 0.158, 0.255], ["Au", "4g", 0, 0.3334, 0], ["H", "2a", 0, 0, 0], ["Cl", "2d", 0, 0.5, 0.5], ["Cl", "4h", 0, 0.1687, 0.5]]}}, "values": {"formation_energy_eV_per_atom": -1.258, "energy_above_hull_meV_per_atom": 70, "cohesive_energy_eV_per_atom": 2.8, "band_gap_eV": 2.7, "gap_is_direct": true, "least_direct_gap_eV": 2.7, "density_g_per_cm3": 4.34, "volume_Å3_per_atom": 41.42, "magnetic_order": "none", "formation_energy_with_spin_orbit_eV_per_atom": -1.236, "band_gap_with_spin_orbit_eV": 2.64, "least_direct_gap_with_spin_orbit_eV": 2.64, "dimensions_of_bonding": 3, "is_polar": false, "nearest_neighbours_Å": {"Cs–H": 3.33, "Cs–Cl": 3.4, "Cs–Au": 3.53}, "neighbours": {"Cs1": "1 H at 3.33 Å, 3 Cl (2 at 3.45 and 1 at 3.60 Å) and 2 Au at 3.53 Å [CsHCl₃, with angles of 89, 94, 95 and 176°]", "Cs2": "1 H at 3.33 Å, 3 Cl (1 at 3.40, 1 at 3.41 and 1 at 3.52 Å) and 2 Au at 3.53 and 3.54 Å [CsHCl₃, with angles of 87 to 178°]", "Au": "6 Cs (4 at 3.53 and 2 at 3.54 Å) [octahedron, angles 85 to 94°]", "H": "6 Cs at 3.33 Å [HCs₆ octahedron]", "Cl1": "6 Cs (4 at 3.40 and 2 at 3.60 Å) [ClCs₆ octahedron, angles 85 to 95°]", "Cl2": "6 Cs (2 at 3.41, 2 at 3.45 and 2 at 3.52 Å) [ClCs₆ octahedron, angles 84 to 93°]"}, "lowest_mixture_of_other_formulas": [{"formula": "CsCl", "space_group": "Pm-3m", "share_of_atoms": 0.5, "formation_energy_eV_per_atom": -2.341, "structure_is_from": "the Materials Project"}, {"formula": "CsAu", "space_group": "Cmcm", "share_of_atoms": 0.333, "formation_energy_eV_per_atom": -0.321, "structure_is_from": "Alexandria"}, {"formula": "CsH", "space_group": "Pm-3m", "share_of_atoms": 0.167, "formation_energy_eV_per_atom": -0.3, "structure_is_from": "the Materials Project"}], "energy_above_that_mixture_meV_per_atom": 70}, "notes_on_the_results": {"notes": ["The CsAu in the mixture lies 4 meV per atom below a measured form, which is in space group Pm-3m (COD 1517937).", "The CsH in the mixture lies 7 meV per atom below a measured form, which is in space group Fm-3m (COD 9008622).", "No moments survive from a start with parallel spins.", "The band gap is direct, at the zone-boundary point k = (0, 0, 0.5). Here k is in the reciprocal axes of the conventional cell."], "on_the_method": {"known_error": "On compounds with a large volume per atom in our tests, it missed measured formation enthalpies by 0.06 eV per atom and volumes by 1.7% on average. Its competing phases and elements may have used any of our builds. Put on one zero, their energies agreed within 0.13 meV per atom in nine of ten, but about one magnetic run in fifty ended in another state."}}, "run_times": {"relaxation_and_ground_state": ["The learned potential PET-MAD, first guess at the structure, which DFT may not use (12 atoms): 12 s on 4 vCPUs (Intel Xeon).", "Our DFT code, r²SCAN+rVV10 single point, 2 runs (12 atoms): 12 s (16 k-points) and 24 s (3×3×3 k-mesh, spin-polarised) on 4 vCPUs (Intel Xeon).", "Our DFT code, r²SCAN+rVV10 relaxation, 2 runs (12 atoms): 12 s (3×3×3 k-mesh, 6 steps) and 16 s (84 k-points, 2 steps) on 16 vCPUs (Intel Xeon).", "Our DFT code, r²SCAN+rVV10 single point with band energies, 2 runs (12 atoms, 3×3×3 k-mesh): 11 s (bands at 17 k-points) and 14 s (bands at 51 k-points) on 16 vCPUs (Intel Xeon).", "Our DFT code, r²SCAN+rVV10+SOC single point with band energies (12 atoms, 16 k-points, bands at 9 k-points): 14 s on 16 vCPUs (Intel Xeon).", "Together these used 21 vCPU-minutes."]}}